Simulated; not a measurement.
{"conductor": "RuAl (CsCl type)", "grain_boundary": "asymmetric 70.5° tilt boundary about [110], (0 0 1)/(-2 2 1)", "series": ["Asymmetric tilt boundaries about [110] in RuAl (CsCl type)", "The asymmetric 70.5° tilt boundary about [110], (0 0 1)/(-2 2 1) in cubic conductors"], "method_of_the_energies": "Plane-wave PAW DFT in our DFT code, at 0 K, without vibrations or spin–orbit coupling. The periodic cell has 192 atoms, and two boundaries about 16 Å apart, which an inversion makes alike. r²SCAN relaxed its atoms (to 0.015 eV/Å, on a coarser mesh, and without the program's test for saddles) and its third vector. The energies are single points on a mesh of 24 k-points in the whole zone, in a single layer along the normal, with a Gaussian smearing of 0.15 eV extrapolated to none, and with the search for lower electronic states on. Those in PBEsol and RPBE are on r²SCAN's structures, scaled evenly to each method's own bulk volume. The plane waves fade out smoothly around 450 eV in r²SCAN, 450 eV in PBEsol and 450 eV in RPBE. The boundary's energy is the excess over the perfect crystal, on the same k-points in the plane, so that much of their error cancels.", "method_of_the_resistance": "Landauer transmission at zero bias between two semi-infinite perfect crystals, from plane-wave PAW DFT in our DFT code, in r²SCAN, PBEsol and LAK (the meta-GGA of Lebeda, Aschebrock and Kümmel), all on one structure. The junction's potential comes from a slab of 282 atoms, with about 15 Å or more of each crystal, k-points that span 38 Å or more, a Gaussian smearing of 0.1 eV and no search for lower electronic states. Each crystal's potential comes from a bulk run of its own. The plane waves fade out smoothly around 450 eV in r²SCAN, 360 eV in PBEsol and 570 eV in LAK. The conductance per area, G, is averaged over the electrons' energies at 300 K, with the atoms at rest, and is summed over 74 inequivalent k-points in r²SCAN, on a fixed mesh of 12×12. With G₁ and G₂ the perfect crystals' ballistic conductances, the specific resistance is 1/G − (1/G₁ + 1/G₂)/2, a formula that takes the arriving electrons' directions to be randomised. 1 fΩ m² is 10⁻¹⁵ Ω m². The junction is one boundary of the periodic cell, cut midway to the next on each side, and not relaxed again. The program's second, refined self-consistent run was left out.", "structure_found_by": "Learned potentials only proposed the structures. 4 independent searches, and one more from their best, made 20,250 trials on the learned NEP89 and PET-MAD-XS, many with annealing, that varied the grains' slide and the boundary's number of atoms, and exchanged unlike atoms, at the crystal's own composition. The learned PET-MAD ranked the best, and another learned potential annealed the lowest again. r²SCAN relaxed 11 candidates, and this is the lowest that ended soundly, as the relaxation's mesh ranked them. No larger repeat was tried, and the search kept the boundary to a layer about 10 Å thick.", "tests": "These tests began from our usual meshes, which have a single layer of k-points along the normal. We tested one randomly drawn high-angle boundary in each of nine conductors, in r²SCAN. Grains about 1.7 times as thick changed the energy by at most 3%. Outside MoSi2, they changed the resistance by 4% in Cu and by under 2% in the rest. In six, 18 Å of each crystal in place of 11, and a finer sum over k-points, each changed the resistance by under 1%. MoSi2's changed by 7% with a longer slab and by 2% with a finer sum. Searches twice as long, from other seeds, changed the energy by at most 1.9% for eight boundaries in elemental metals and eight in compounds, but two of their resistances by 5 and 9%. For one boundary each in CoAl, RhAl, IrAl, NiSi and NiSi2, 22 Å of each crystal in place of 15 changed the resistance by at most 0.4%, though a crystal's potential had strayed by up to 0.5 eV. On 15 ordered grain boundaries in 11 conductors, 25 Å of each crystal in the slab changed the resistance by at most 0.5%. As a second code, SIESTA with TBtrans repeated 21 of our smaller general boundaries and faults in PBEsol, on the same structures and by the same formula. Of those, 9 had guests, and all were drawn at random. Our DFT code's whole resistance differed from SIESTA's by a median 0.9%, and by at most 19%.", "lab_check": "We found no usable measurement of the resistance of a boundary or fault in such a compound. On elemental metals' clean boundaries this method missed its lab check, as in earlier studies, since real polycrystals resisted up to several times as much. These energies haven't been compared with measurements.", "geometry": {"chosen": "As one of a series of tilts about [110], with unlike planes on the two sides.", "lower grain": {"plane": "(0 0 1)", "along_x": "[-1 0 0]"}, "upper grain": {"plane": "(-2 2 1)", "along_x": "[-2 -1 -2]"}, "disorientation_deg": 60.0, "that_smallest_equivalent_rotation's_axis_from_the_boundary's_normal_deg": 55, "sigma": 3, "largest_strain_of_either_grain_in_the_plane_percent": 0.0, "r²SCAN_lattice_constants_A": [2.983, 2.983, 2.983]}, "doubts": ["Some of these results are doubtful; see the notes after them."], "energy_J_m2": {"r²SCAN": 1.27, "PBEsol": 1.25, "RPBE": 1.14}, "resistance": {"r²SCAN": {"specific_resistance_fOhm_m2": 1.74, "conductance_per_fOhm_m2": 0.4001, "perfect_crystal's_ballistic_conductance_per_fOhm_m2": {"lower grain": 1.27, "upper grain": 1.37}, "percent_of_channels_reflected": {"lower grain": 68.6, "upper grain": 70.8}, "percent_that_must_reflect_for_want_of_a_channel_at_the_same_wavevector_of_this_cell": {"lower grain": 2.0, "upper grain": 9.0}, "change_in_the_resistance_on_every_other_k_point_percent": 0.3}, "PBEsol": {"specific_resistance_fOhm_m2": 1.67, "conductance_per_fOhm_m2": 0.4125, "perfect_crystal's_ballistic_conductance_per_fOhm_m2": {"lower grain": 1.28, "upper grain": 1.37}, "percent_of_channels_reflected": {"lower grain": 67.8, "upper grain": 70.0}, "percent_that_must_reflect_for_want_of_a_channel_at_the_same_wavevector_of_this_cell": {"lower grain": 3.0, "upper grain": 9.0}, "change_in_the_resistance_on_every_other_k_point_percent": -0.2}, "LAK": {"specific_resistance_fOhm_m2": 1.83, "conductance_per_fOhm_m2": 0.3864, "perfect_crystal's_ballistic_conductance_per_fOhm_m2": {"lower grain": 1.26, "upper grain": 1.37}, "percent_of_channels_reflected": {"lower grain": 69.3, "upper grain": 71.7}, "percent_that_must_reflect_for_want_of_a_channel_at_the_same_wavevector_of_this_cell": {"lower grain": 2.0, "upper grain": 9.0}, "change_in_the_resistance_on_every_other_k_point_percent": 1.5}}, "its_range_across_methods_as_percent_of_their_mean": 8.9, "resistivity_that_one_such_boundary_across_a_line_every_10_nm_would_add_uOhm_cm": {"r²SCAN": 17.4, "PBEsol": 16.7, "LAK": 18.3}, "resistance_over_that_of_a_wall_that_scatters_every_electron_at_random": {"r²SCAN": 2.3, "PBEsol": 2.2, "LAK": 2.4}, "copper_by_the_same_methods": {"of": "the same boundary", "specific_resistance_fOhm_m2": {"r²SCAN": 0.124, "PBEsol": 0.124, "LAK": 0.127}, "this_one's_over_that": {"r²SCAN": 14, "PBEsol": 13, "LAK": 14}}, "another_form_of_this_boundary": {"about": "In r²SCAN, the highest form on which one of the searches ended, as the relaxation's mesh ranked them.", "energy_J_m2": 1.3, "specific_resistance_fOhm_m2": 1.79}, "the_boundary": {"about": "In r²SCAN, against the perfect crystal with as many atoms. An atom is disturbed if its dozen or so nearest neighbours lie, as a root mean square, over 0.26 Å from their places on either side, where one of the wrong element counts as missing.", "repeat's_area_A2": 80.1, "excess_volume_A3_per_A2": 0.32, "disturbed_atoms_per_nm2": 41.2, "thickness_of_their_layer_A": 6.8, "change_in_pairs_within_2.78_A_per_nm2": {"Al–Al": 8.7, "Al–Ru": -33.7, "Ru–Ru": 18.7}, "shortest_distances_A": {"Al–Al": {"here": 2.57, "in_the_bulk": 2.98}, "Al–Ru": {"here": 2.42, "in_the_bulk": 2.58}, "Ru–Ru": {"here": 2.33, "in_the_bulk": 2.98}}, "roomiest_hole's_distance_to_its_atoms_A": {"here": 2.12, "in_the_bulk": 1.67}}, "structure": {"repeat_in_the_plane_A": [[8.9491, 0.0, 0.0], [0.0, 8.9491, 0.0]], "lower_crystal": {"fills_the_heights_below_A": -0.746, "vectors_A": [[-2.983, 0.0, 0.0], [0.0, -2.983, 0.0], [0.0, 0.0, 2.983]], "atoms_A": [["Ru", 4.475, 5.966, -1.492], ["Al", 2.983, 4.475, 0.0]]}, "atoms_between_A": [["Al", 2.981, 4.472, -0.004], ["Al", 2.982, 7.467, -0.003], ["Al", 0.001, 7.464, -0.003], ["Al", 2.983, 1.481, -0.001], ["Al", 0.0, 4.475, 0.0], ["Al", 5.966, 7.468, 0.001], ["Al", 5.967, 1.482, 0.003], ["Al", -0.001, 1.485, 0.003], ["Al", 5.968, 4.477, 0.004], ["Ru", 4.466, 2.98, 1.485], ["Ru", 1.495, 5.976, 1.486], ["Ru", 1.492, 2.971, 1.486], ["Ru", 7.463, 5.971, 1.488], ["Ru", 4.467, 5.98, 1.491], ["Ru", 7.463, 2.981, 1.493], ["Ru", 7.464, -0.004, 1.493], ["Ru", 4.466, -0.005, 1.503], ["Ru", 1.495, -0.004, 1.505], ["Al", 5.954, 4.5, 2.95], ["Al", 5.972, 1.475, 2.952], ["Al", 2.977, 4.475, 2.96], ["Al", 0.013, 4.461, 2.961], ["Al", 5.983, 7.452, 2.983], ["Al", -0.006, 7.474, 2.99], ["Al", 2.964, 1.488, 2.994], ["Al", 0.019, 1.463, 2.996], ["Al", 2.981, 7.481, 3.01], ["Ru", 4.513, 2.987, 4.43], ["Ru", 1.485, 5.977, 4.453], ["Ru", 7.398, 2.953, 4.463], ["Ru", 1.467, 2.986, 4.483], ["Ru", 4.465, 5.993, 4.489], ["Ru", 7.477, 5.904, 4.49], ["Ru", 7.446, 0.012, 4.493], ["Ru", 4.519, 0.055, 4.504], ["Ru", 1.525, 8.919, 4.677], ["Al", 2.946, 4.514, 5.785], ["Al", 5.938, 7.505, 5.831], ["Al", 3.08, 1.553, 5.836], ["Al", 8.837, 1.571, 5.84], ["Al", 8.916, 7.369, 5.848], ["Al", 5.99, 4.432, 5.866], ["Al", 0.065, 4.416, 6.025], ["Al", 3.07, 7.376, 6.12], ["Ru", 5.959, 1.5, 6.229], ["Ru", 4.367, 3.116, 7.32], ["Ru", 7.383, 6.054, 7.36], ["Al", 1.345, 0.162, 7.42], ["Ru", 7.618, 8.783, 7.574], ["Ru", 1.662, 2.83, 7.582], ["Ru", 4.682, 5.763, 7.616], ["Al", 5.192, 8.243, 8.321], ["Al", 2.235, 5.225, 8.332], ["Al", 8.187, 2.261, 8.35], ["Ru", 8.711, 4.717, 8.735], ["Ru", 2.782, 7.664, 8.747], ["Ru", 5.736, 1.732, 8.749], ["Al", 3.192, 1.271, 9.226], ["Al", 6.168, 4.271, 9.23], ["Al", 0.231, 7.261, 9.232], ["Ru", 0.738, 0.755, 9.715], ["Ru", 6.689, 6.745, 9.744], ["Ru", 3.725, 3.73, 9.753], ["Al", 4.227, 6.211, 10.281], ["Al", 7.23, 0.245, 10.285], ["Al", 1.262, 3.21, 10.295], ["Ru", 7.675, 2.766, 10.731], ["Ru", 1.706, 5.728, 10.734], ["Ru", 4.72, 8.74, 10.742], ["Al", 2.216, 8.232, 11.249], ["Al", 8.182, 5.241, 11.278], ["Al", 5.197, 2.266, 11.302], ["Ru", 5.702, 4.753, 11.728], ["Ru", 8.676, 7.71, 11.734], ["Ru", 2.73, 1.759, 11.742], ["Al", 0.235, 1.261, 12.225], ["Al", 3.207, 4.253, 12.268], ["Al", 6.185, 7.239, 12.274], ["Ru", 3.702, 6.738, 12.74], ["Ru", 6.703, 0.772, 12.747], ["Ru", 0.72, 3.745, 12.751], ["Al", 7.188, 3.257, 13.232], ["Al", 1.223, 6.233, 13.232], ["Al", 4.211, 0.27, 13.24], ["Ru", 1.717, 8.723, 13.738], ["Ru", 7.686, 5.739, 13.755], ["Ru", 4.707, 2.761, 13.756], ["Al", 5.199, 5.246, 14.219], ["Al", 8.185, 8.225, 14.225], ["Al", 2.222, 2.256, 14.225], ["Ru", 8.682, 1.763, 14.729], ["Ru", 2.714, 4.748, 14.745], ["Ru", 5.698, 7.728, 14.747], ["Al", 3.213, 7.233, 15.217], ["Al", 6.2, 1.262, 15.222], ["Al", 0.232, 4.245, 15.23], ["Ru", 6.694, 3.752, 15.731], ["Ru", 0.728, 6.733, 15.732], ["Ru", 3.712, 0.766, 15.736], ["Al", 1.227, 0.27, 16.217], ["Al", 4.21, 3.253, 16.225], ["Al", 7.194, 6.235, 16.233]], "upper_crystal": {"fills_the_heights_above_A": 16.474, "vectors_A": [[-2.983, -2.983, 0.0], [2.983, -5.9661, 0.0], [-1.9887, 1.9887, 0.9943]], "atoms_A": [["Ru", 6.696, 3.75, 15.728], ["Al", 4.21, 3.253, 16.225]]}}, "notes_on_the_results": {"doubts": ["Moments lower the cell by 0.03 eV in r²SCAN (with up to 0.6 μB). Not every method gains by them, so they may be a functional's error. The energy takes that state, unrelaxed, but the structure and the resistance are those of the higher state without spin."]}, "run_times": ["r²SCAN relaxation of the bulk, in our DFT code (2 atoms): 8 s on 16 vCPUs (AMD EPYC).", "search for the boundary's low forms, on the learned potentials NEP89, PET-MAD-XS and PET-MAD, 5 runs: 5,440 to 5,464 s each on 32 vCPUs (AMD EPYC).", "anneals by molecular dynamics, and relaxations with a learned potential, and not DFT, 3 runs (186 to 192 atoms): 352 to 451 s each on one shared H100.", "r²SCAN relaxation of a form of the boundary, in our DFT code, 11 runs (186 to 198 atoms): 136 to 368 s each on 16 vCPUs (AMD EPYC, AMD EPYC 9755, Intel Xeon, Intel Xeon 6975P-C).", "r²SCAN single points of the grains' perfect crystals, in our DFT code, 2 runs (2 atoms): 23 to 106 s each on 16 vCPUs (Intel Xeon).", "r²SCAN single point of the bicrystal, in our DFT code, 2 runs (192 atoms): 2,425 to 3,726 s each on 32 vCPUs (AMD EPYC 9755, Intel Xeon).", "PBEsol relaxation of the bulk, in our DFT code (2 atoms): 6 s on 16 vCPUs (AMD EPYC).", "PBEsol single point of the bicrystal, in our DFT code (192 atoms): 1,653 s on 32 vCPUs (Intel Xeon).", "PBEsol single points of the grains' perfect crystals, in our DFT code (2 atoms): 35 s on 16 vCPUs (Intel Xeon).", "RPBE relaxation of the bulk, in our DFT code (2 atoms): 6 s on 16 vCPUs (AMD EPYC).", "RPBE single point of the bicrystal, in our DFT code (192 atoms): 537 s on 32 vCPUs (AMD EPYC).", "RPBE single points of the grains' perfect crystals, in our DFT code (2 atoms): 15 s on 16 vCPUs (AMD EPYC 9R45).", "r²SCAN transmission in our DFT code, 2 runs (282 atoms): 2,764 to 2,965 s each on 32 vCPUs (AMD EPYC 9755, Intel Xeon).", "PBEsol transmission in our DFT code (282 atoms): 2,856 s on 32 vCPUs (AMD EPYC 9755).", "LAK transmission in our DFT code, in which at least one calculation stopped for want of memory (282 atoms): 1,277 s on 32 vCPUs (Intel Xeon).", "LAK transmission in our DFT code (282 atoms): 161 s on one H100."]}